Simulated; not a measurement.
{"property": "adsorption energy", "adsorbate": "OH", "adsorbate_name": "hydroxyl radical", "adsorbate_formula": "HO", "surface": "bare Re(0001)", "series": ["Adsorption of OHx on bare Re(0001), changing the number of H", "Adsorption of the radicals CH3, NH2, OH and F on bare Re(0001), changing the element", "Adsorption of OH on the close-packed faces of bare metals, changing the metal"], "definition": "The energy of the slab with one adsorbate, less those of the relaxed clean slab and the free adsorbate, so that a negative one means binding. It has no zero-point, thermal or spin–orbit term.", "method": "Plane-wave PAW DFT, with a dipole correction and Gaussian smearing of 0.2 eV, extrapolated to none. r²SCAN+rVV10 relaxed the slabs at a cutoff of 570 eV with a shifted 2×2 mesh, and their energies are single points with a Γ-centred 3×3 mesh. rev-vdW-DF2, vdW-DF2 and RPBE each relaxed the lowest structure and its references again, with no search of its own (so a looser form may be lower in it) and with the slab scaled to its own lattice, at 510 eV (570 for vdW-DF2). The free adsorbate is in a box, at Γ with 0.01 eV of smearing. The DFT code's cutoffs are the middle of a smooth edge, and its single points have its search for lower electronic states. The slab's runs have no spin, and that with the adsorbate was tested for a magnetic state.", "slab": "The slab was cut from the bulk crystal, with 4 atomic layers. The lowest 2 are held at the bulk's places. Its cell has 64 Re, and one adsorbate on one side, which is 0.95 per nm².", "search": "The learned potential PET-MAD with D3 and another learned potential proposed poses from 208 starts and 24 further moves. DFT took a few steps in 10 trials, and went on to relax 4. The search was for the whole molecule, and didn't look for its reactions, whose products may lie much lower. Starts were put in contact, so a barrier may lie between the gas and a structure here.", "known_errors": "Against 21 measured energies of atoms, CH₃, CO and NO on late transition metals, most at a higher coverage than ours, r²SCAN+rVV10 failed our check. It missed them by 0.55 eV on average (23% of their mean), always binding too strongly, and changes between like cases by 0.14 eV (38%). The other methods' errors in the energies were 20% in rev-vdW-DF2, 8% in vdW-DF2 and 8% in RPBE. For CO and NO alone r²SCAN+rVV10's error was 51%, and it put CO on another site on 4 of 5 metals where it is measured on top. Against the RPA on its own structures, on Cu, Ru, Mo and TiN, r²SCAN+rVV10 bound molecules more strongly by 0.42 eV on average (44%, in 38 cases), and atoms and radicals by 0.45 eV (12%, in 17). rev-vdW-DF2 did so by 21% and 13%. In 70 random cases, two searches that were at least as thorough as this one differed by over 0.05 eV in five (by up to 1.2 eV, or about 50%), and in a sixth only one of them found a minimum with the molecule whole. So a lower structure is missed in a few per cent or more. In 25 cases, 1.3 to 2 times the area moved the energy by 0.02 eV on average (1%), and 0.19 at most. On ten metallic faces two more held layers moved CO's and O's energies by 0.06 eV on average (2%), and by 0.13 at most.", "adsorption_energy_eV": {"r²SCAN+rVV10": -3.92, "rev-vdW-DF2": -3.9, "vdW-DF2": -3.39, "RPBE": -3.2}, "agreement": "The 4 functionals agree on the sign. They span 0.72 eV, or 18% of r²SCAN+rVV10's value.", "in_r²SCAN+rVV10": {"geometry": {"about": "A bond here is a distance within 0.4 Å of the sum of two covalent radii, or 0.3 Å with H.", "binding": "Its O is bonded to 3 Re of the surface, in a hollow with an atom of the next layer beneath it.", "bonds_to_the_surface": {"adsorbate O to surface Re": {"ang": [2.15, 2.15, 2.16], "bond_index_ICOBI": [0.31, 0.31, 0.3]}}, "height_of_its_lowest_O_over_the_outermost_Re_ang": 1.4, "its_most_changed_bonds_free_and_adsorbed_ang": {"O–H": [[0.973, 0.962]]}, "largest_move_in_the_slab_but_for_H_ang": {"Re": 0.09}, "shortest_distance_to_its_periodic_images_ang": 11.01}, "parts_of_the_energy_eV": {"straining_the_slab": 0.23, "straining_the_adsorbate": 0.01, "joining_the_two_in_those_shapes": -4.16}, "rVV10's_term_within_the_whole_eV": -0.17, "bader_charges_e": {"net_on_the_adsorbate's_atoms": -0.6, "at_its_closest_bonds_before_and_after": {"adsorbate O": [-0.56, -1.24], "surface Re": [-0.08, 0.12]}}, "dipole_of_the_free_adsorbate_debye": 1.64, "work_function_clean_and_covered_eV": [5.11, 4.62], "d_band_centre_of_the_clean_site_from_the_fermi_level_eV": {"Re": -0.39}, "moments_muB": {"free_adsorbate": 1.0, "clean_slab": 0.0, "slab_with_the_adsorbate": 0.0, "of_which_on_the_adsorbate_by_hirshfeld": 0.0}, "vibrations": {"about": "Harmonic and unscaled. The slab is fixed. Modes against the surface are rough, and those under 100 cm⁻¹ aren't listed.", "free_per_cm": [3716], "adsorbed_per_cm": [3791, 546, 541, 428, 315, 312], "change_of_zero_point_energy_on_adsorption_eV": 0.14}, "structure": {"about": "In Å, from the slab's nearest atom, with z along the outward normal.", "cell_ang": [[11.006, 0.0, 0.0], [-5.503, 9.532, 0.0], [0.0, 0.0, 24.0]], "adsorbate": ["O -0.01 -1.66 1.36", "H -0.01 -1.66 2.33"], "nearest_atoms_of_the_slab": ["Re 0.00 0.00 0.00", "Re -1.44 -2.50 0.00", "Re 1.44 -2.50 0.00", "Re -0.01 -1.66 -2.08", "Re -2.79 -0.06 -0.04", "Re 2.78 -0.05 -0.04", "Re 0.00 -4.88 -0.04", "Re -1.38 2.30 -0.05", "Re -4.13 -2.46 -0.05", "Re 1.37 2.30 -0.05"]}}, "as_the_other_functionals_relaxed_it": {"rev-vdW-DF2": {"lattice_longer_by_percent": 0.5, "bond_from_its_O_to_Re_ang": 2.16}, "vdW-DF2": {"lattice_longer_by_percent": 3.0, "bond_from_its_O_to_Re_ang": 2.23}, "RPBE": {"lattice_longer_by_percent": 1.2, "bond_from_its_O_to_Re_ang": 2.19}}, "orbital_levels_from_the_vacuum_eV": {"about": "An empty level within 1.2 eV of the vacuum is left out.", "r²SCAN+rVV10": {"free_adsorbate": {"highest_filled": -7.69, "lowest_empty": -5.34}}}, "runs_below": "They are those on the slab with its adsorbate, and any that ran out of memory. The references' had like inputs, and are left out with their warnings. The first steps were stopped after six on purpose, which the DFT code can call a failure.", "run_times": ["relaxations with a learned potential, and not DFT (66 atoms): 9 s on one shared H100.", "search for poses with the learned potential PET-MAD-S 1.6.0 and D3 (66 atoms): 304 s on 16 vCPUs (AMD EPYC).", "r²SCAN+rVV10 first steps from several poses in the DFT code, 3 runs (66 atoms): 465 to 1,319 s each on 8 vCPUs (AMD EPYC, Intel Xeon).", "r²SCAN+rVV10 relaxation, 3 runs (66 atoms): 113 to 247 s each on 8 vCPUs (AMD EPYC, Intel Xeon).", "r²SCAN+rVV10 forces at displaced structures, for vibrations, in the DFT code (66 atoms): 1,396 s on 8 vCPUs (Intel Xeon).", "r²SCAN+rVV10 single point (66 atoms): 1,713 s on 16 vCPUs (Intel Xeon).", "rev-vdW-DF2 relaxation (66 atoms): 86 s on 8 vCPUs (AMD EPYC).", "rev-vdW-DF2 single point (66 atoms): 137 s on 8 vCPUs (Intel Xeon).", "vdW-DF2 relaxation (66 atoms): 114 s on 8 vCPUs (AMD EPYC).", "vdW-DF2 single point (66 atoms): 69 s on 8 vCPUs (AMD EPYC).", "RPBE relaxation (66 atoms): 67 s on 8 vCPUs (AMD EPYC).", "RPBE single point (66 atoms): 98 s on 8 vCPUs (Intel Xeon)."]}